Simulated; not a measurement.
{"formula": "CuAlP2Se6", "space_group": "R3", "property": "Raman spectrum", "method": {"name": "harmonic modes at Γ, from force constants by displacements in r²SCAN+rVV10, and Born charges and Raman tensors by perturbation theory in r²SCAN, with Placzek's formula for a powder's areas at 532 nm and 300 K, off resonance", "program": "The DFT code, with our own scripts for the modes, their symmetries and their areas", "known_error": "In our tests on 40 insulators, half of 110 measured Raman lines were met within 1.4%, and nine in ten within 7%; the line of largest area was the one that is measured strongest in 8 of 10 crystals (whose spectra we took from memory), and no efficiency was set against a measured one."}, "notes": ["Strongest means of largest area. Widths aren't calculated, and a narrow line may stand taller.", "Only a few kinds of bond are examined in naming a mode's motion, so it may also stretch others.", "Polar modes are given at their transverse frequencies, with only the Raman area that is scattered within about 15 cm⁻¹ of those. Their longitudinal and oblique waves scatter at other frequencies, and are left out of the lines, the total and the shares.", "Copper's filled 3d levels lie too high in r²SCAN, which often makes the gap far too narrow, so the electrons' response may be several times too large.", "Stability away from Γ wasn't calculated.", "The remaining notes are on the crystal's structure and ground state.", "r²SCAN+rVV10 puts Cu's and Ag's filled d levels too high, so such a compound's gap is typically 0.6 to 1.1 eV too narrow, and can close."], "caution": "Some of these results are doubtful; see the notes after them.", "structure": {"cell": {"a": 6.299, "c": 20.07}, "sites": [["Cu", "3a", 0, 0, 0], ["Al", "3a", 0, 0, 0.4033], ["P", "3a", 0, 0, 0.6747], ["P", "3a", 0, 0, 0.7848], ["Se", "9b", 0.0105, 0.3477, 0.1454], ["Se", "9b", 0.0252, 0.6497, 0.9774]], "relaxed_in": "r²SCAN+rVV10", "starting_structure": "a calculated one from the Materials Project"}, "values": {"lines_allowed_by_symmetry": 18, "strongest_line_cm-1": 215, "strongest_line_percent_of_area": 50, "strongest_line_efficiency_1e-9_per_cm_per_sr": 13000, "total_efficiency_1e-9_per_cm_per_sr": 25000, "lines": [{"frequency_cm-1": 47, "symmetry": "A", "area_percent_of_strongest": null, "kinetic_energy_and_motion": "Cu 83%"}, {"frequency_cm-1": 58, "symmetry": "E", "area_percent_of_strongest": 1, "kinetic_energy_and_motion": "Se 83%"}, {"frequency_cm-1": 81, "symmetry": "A", "area_percent_of_strongest": 3, "kinetic_energy_and_motion": "Se 97%"}, {"frequency_cm-1": 93, "symmetry": "E", "area_percent_of_strongest": 8, "kinetic_energy_and_motion": "Se 89%"}, {"frequency_cm-1": 124, "symmetry": "E", "area_percent_of_strongest": 5, "kinetic_energy_and_motion": "Se 89%"}, {"frequency_cm-1": 138, "symmetry": "A", "area_percent_of_strongest": 17, "kinetic_energy_and_motion": "Se 59%, P 30%"}, {"frequency_cm-1": 145, "symmetry": "E", "area_percent_of_strongest": 6, "kinetic_energy_and_motion": "Se 76%"}, {"frequency_cm-1": 158, "symmetry": "A", "area_percent_of_strongest": 10, "kinetic_energy_and_motion": "Se 98%"}, {"frequency_cm-1": 162, "symmetry": "E", "area_percent_of_strongest": 25, "kinetic_energy_and_motion": "Se 83%"}, {"frequency_cm-1": 177, "symmetry": "A", "area_percent_of_strongest": "<1", "kinetic_energy_and_motion": "Se 92%"}, {"frequency_cm-1": 215, "symmetry": "A", "area_percent_of_strongest": 100, "kinetic_energy_and_motion": "Se 96%"}, {"frequency_cm-1": 225, "symmetry": "E", "area_percent_of_strongest": 16, "kinetic_energy_and_motion": "Se 52%, Cu 47%"}, {"frequency_cm-1": 250, "symmetry": "E", "area_percent_of_strongest": 1, "kinetic_energy_and_motion": "Al 79%, Se 19%"}, {"frequency_cm-1": 267, "symmetry": "A", "area_percent_of_strongest": "<1", "kinetic_energy_and_motion": "Se 47%, Al 28%, P 25%"}, {"frequency_cm-1": 353, "symmetry": "A", "area_percent_of_strongest": "<1", "kinetic_energy_and_motion": "Al 51%, P 29%, Se 19%"}, {"frequency_cm-1": 419, "symmetry": "E", "area_percent_of_strongest": 2, "kinetic_energy_and_motion": "P 82%, Se 17%; stretches P–Se"}, {"frequency_cm-1": 447, "symmetry": "E", "area_percent_of_strongest": "<1", "kinetic_energy_and_motion": "P 82%, Se 16%; stretches P–Se"}, {"frequency_cm-1": 486, "symmetry": "A", "area_percent_of_strongest": 4, "kinetic_energy_and_motion": "P 97%; stretches P–P"}], "optical_modes_by_where_symmetry_allows_them": {"Raman and infrared": "9A + 9E"}, "mean_electronic_permittivity": 7.94}, "ground_state": {"method": "r²SCAN+rVV10", "program": "dft", "energy_above_hull_meV_per_atom": 0, "magnetic_order": "none"}, "notes_on_the_results": {"notes": ["Its lines under 50 cm⁻¹ aren't counted among the strongest, in the shares or in the efficiencies. They lie close to the laser's own line, and their areas go nearly as the inverse square of an unsure frequency. As calculated, and in percent of the strongest line above 50 cm⁻¹, the area is 7 at 47 cm⁻¹.", "In the vibration at 215 cm⁻¹, with the largest move of an atom taken as 0.1 Å, the first-order changes of length include +0.08 to +0.09 Å for P–Se (2.19 to 2.22 Å long, and changing most at 2.22), +0.08 Å for P–P (2.21 Å long), −0.04 Å for Cu–Se (2.33 Å long) and −0.05 to 0.00 Å for Al–Se (2.53 to 2.65 Å long, and changing most at 2.65).", "For the three strongest lines above 50 cm⁻¹, the sites with at least 15% of the kinetic energy are: Se2 (51%) and Se1 (45%) in the A line at 215 cm⁻¹; Se1 (65%) and Se2 (18%) in the E line at 162 cm⁻¹; Se2 (33%), Se1 (26%) and P1 (17%) in the A line at 138 cm⁻¹. An element's sites are numbered in the structure's order.", "With a least direct gap of only 1.67 eV in r²SCAN+rVV10, the Raman strengths are rough, and in our test a gap of 1.2 eV gave ZnO the wrong strongest line. They grow fast as a gap narrows, so any error in the gap shows in them, and a laser of 2.33 eV that is near the real gap, or above it, gives other strengths, by resonance.", "The remaining notes are on the crystal's structure and ground state.", "The crystal's relaxation moved far from the starting structure."]}, "run_times": {"this_property": ["r²SCAN+rVV10 finite-difference Γ-point phonons with their ground state (10 atoms, 81 k-points): 89 s on 16 vCPUs (AMD EPYC).", "r²SCAN DFPT permittivity and Born charges with their ground state (10 atoms, 81 k-points, further k-points of its own for the field's response): 3.8 min on 4 vCPUs (Intel Xeon Platinum 8488C).", "r²SCAN DFPT Raman tensors and χ⁽²⁾ with their ground state (10 atoms, 4×4×4 k-mesh, 8×8×8 k-mesh for the density and further k-points of its own for the field's response): 15 min on 16 vCPUs (AMD EPYC).", "Together these used 4.8 vCPU-hours."]}}